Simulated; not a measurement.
{"formula": "AgCd2GaS4", "space_group": "I-42m", "property": "self-trapping of a carrier as a small polaron", "of": {"carrier": "hole"}, "method": {"name": "r²SCAN supercell at one k-point, searched from several distortions in PBEsol, with the carrier's self-interaction avoided by taking its energy from an orbital of the distorted, neutral cell and its forces from a run with a twentieth of it", "program": "VASP 6.6.1, with our DFT code for the permittivities", "known_error": "In 34 cases in oxides and halides, of which only three were free holes, it agreed with measurement on whether a carrier traps itself."}, "notes": ["A starting distortion around a single atom was calculated for S and Ag, and for no other element.", "The remaining notes are on the crystal's structure and ground state.", "r²SCAN puts Cu's and Ag's filled d levels too high, so such a compound's gap is typically 0.6 to 1.1 eV too narrow, and can close."], "caution": "Some of these results are doubtful; see the notes after them.", "structure": {"cell": {"a": 5.829, "c": 11.036}, "sites": [["Ag", "2a", 0, 0, 0], ["Cd", "4d", 0, 0.5, 0.25], ["Ga", "2b", 0, 0, 0.5], ["S", "8i", 0.2292, 0.2292, 0.3834]], "relaxed_in": "r²SCAN", "starting_structure": "a calculated one from the Alexandria database"}, "values": {"trapping_energy_eV": 0.0}, "ground_state": {"method": "r²SCAN", "program": "our DFT code", "energy_above_hull_meV_per_atom": 1, "magnetic_order": "none"}, "notes_on_the_results": {"notes": ["The supercell has 48 atoms, and its images lie 10.7 Å apart. In that cell, at one mean-value k-point, away from Γ, VASP relaxed four starting distortions with PBEsol, in which none bound the hole, and then the likeliest of them with r²SCAN. In r²SCAN, at that k-point, the undistorted cell's highest filled orbital is 52% on S and 43% on Ag, counting only what lies within spheres about the atoms.", "No self-trapped hole was found. From the likeliest starting structure it spread too far to count as localised in both functionals, even when the forces that it exerts on the atoms were artificially increased. So the trapping energy is given as 0. A large polaron, wider than the cell, isn't ruled out.", "Another form of this crystal is 2 meV per atom lower, so this one may be unstable to a distortion that this supercell can't hold."]}, "run_times": {"this_property": ["Our DFT code, r²SCAN single point (8 atoms, 75 k-points): 6 s on 4 vCPUs (AMD EPYC).", "Our DFT code, r²SCAN DFPT Γ-point phonons, permittivity and Born charges with their ground state (8 atoms, 147 k-points, further k-points of its own for the field's response): 43 s on 16 vCPUs (AMD EPYC).", "pydefect, finite-size charge corrections, 3 runs: 2 to 3 s each on 4 vCPUs (AMD EPYC), summing to 7 s."]}}